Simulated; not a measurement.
{"formula": "Au2Se", "space_group": "P4/nmm", "property": "phonon spectrum", "method": {"name": "harmonic phonons by finite displacements in r²SCAN+rVV10", "program": "The DFT code for the forces and phonopy 4.13 for the interpolation, with our own scripts for the force constants and sums", "known_error": "In our tests on crystals that r²SCAN makes metals without moments, the entropy at 298 K was typically 2% from the measured one and at worst 13% too low (13 crystals), the highest optical frequency at Γ, without any longitudinal shift, typically 4% and at worst 14% (14), and the zone's boundary wasn't tested."}, "notes": ["The force constants are from frozen waves at 6 distinct wavevectors, on a superlattice that is at least 8 Å across. The softest waves were calculated again with more k-points.", "The electrons are smeared by 0.15 eV, which weakens any anomaly that comes from the Fermi surface.", "The sums over the modes are given whether or not the crystal survives to each temperature, and leave out anharmonicity, thermal expansion and the electrons' part.", "The k-points can move a metal's low modes far: in our tests a denser mesh raised one by half in one metal, and made a large imaginary one real in another.", "An instability that the Fermi surface causes between the calculated wavevectors could be missed, as could a weak one to a uniform strain.", "The Debye temperature is that of a Debye spectrum with the same mean frequency, and can lie far from the usual one, which rests on the sound waves.", "The dispersion's lines are in the reciprocal axes of the conventional cell, and run from Γ up to the wave that doubles the primitive cell. A point with * is interpolated, which is least sure for the lowest branches, and can make a real mode imaginary. On a superlattice under 10 Å across, a low mode with * can be off by half or more, as one was in our test of HfVGe.", "The values leave out spin–orbit coupling."], "caution": "Some of these results are doubtful; see the notes after them.", "values": {"has_imaginary_modes": false, "highest_frequency_cm-1": 234, "optical_frequencies_at_gamma_cm-1": [22, 40, 40, 52, 87, 87, 103, 108, 123, 158, 158, 186, 196, 196, 225], "frequencies_at_zone_boundary_cm-1": {"Z": [13, 13, 22, 38, 38, 43, 57, 92, 92, 103, 108, 121, 149, 149, 192, 199, 199, 234], "X": [24, 24, 35, 35, 54, 54, 74, 74, 79, 79, 98, 98, 174, 174, 182, 182, 215, 215], "A": [32, 32, 59, 59, 64, 64, 64, 64, 65, 65, 99, 99, 153, 153, 195, 195, 214, 214], "R": [32, 32, 34, 34, 56, 56, 74, 74, 76, 76, 95, 95, 177, 177, 180, 180, 217, 217], "M": [36, 36, 47, 47, 58, 58, 64, 64, 64, 64, 102, 102, 163, 163, 192, 192, 208, 208]}, "dispersion_cm-1": {"(ζ, 0, 0)": {"ζ = 0": [0, 0, 0, 22, 40, 40, 52, 87, 87, 103, 108, 123, 158, 158, 186, 196, 196, 225], "ζ = 1/8*": [5, 12, 21, 24, 40, 42, 52, 85, 87, 99, 106, 120, 160, 161, 185, 195, 199, 224], "ζ = 1/4*": [10, 22, 30, 34, 44, 46, 51, 80, 89, 91, 101, 114, 165, 167, 182, 192, 204, 222], "ζ = 3/8*": [17, 30, 30, 35, 51, 52, 62, 74, 82, 92, 93, 105, 170, 174, 178, 188, 210, 219], "ζ = 1/2": [24, 24, 35, 35, 54, 54, 74, 74, 79, 79, 98, 98, 174, 174, 182, 182, 215, 215]}, "(ζ, ζ, 0)": {"ζ = 0": [0, 0, 0, 22, 40, 40, 52, 87, 87, 103, 108, 123, 158, 158, 186, 196, 196, 225], "ζ = 1/8*": [6, 16, 26, 30, 40, 41, 51, 85, 86, 96, 104, 119, 159, 165, 183, 196, 200, 223], "ζ = 1/4*": [14, 31, 37, 40, 44, 49, 54, 81, 82, 86, 94, 112, 161, 176, 177, 194, 204, 219], "ζ = 3/8*": [26, 37, 46, 47, 48, 49, 64, 66, 73, 80, 94, 105, 163, 168, 187, 193, 207, 212], "ζ = 1/2": [36, 36, 47, 47, 58, 58, 64, 64, 64, 64, 102, 102, 163, 163, 192, 192, 208, 208]}, "(0, 0, ζ)": {"ζ = 0": [0, 0, 0, 22, 40, 40, 52, 87, 87, 103, 108, 123, 158, 158, 186, 196, 196, 225], "ζ = 1/8*": [6, 6, 17, 22, 40, 40, 53, 87, 87, 103, 108, 123, 157, 157, 187, 197, 197, 226], "ζ = 1/4*": [10, 10, 22, 31, 39, 39, 55, 89, 89, 103, 108, 122, 154, 154, 189, 198, 198, 229], "ζ = 3/8*": [13, 13, 22, 38, 38, 40, 56, 91, 91, 103, 108, 121, 150, 150, 191, 199, 199, 232], "ζ = 1/2": [13, 13, 22, 38, 38, 43, 57, 92, 92, 103, 108, 121, 149, 149, 192, 199, 199, 234]}}, "density_of_states": {"bin_width_cm-1": 20, "percent_of_modes": [2, 18, 16, 10, 15, 6, 0, 3, 9, 10, 8, 3]}, "mean_frequency_cm-1": 104, "mean_frequency_by_element_cm-1": {"Au": 78, "Se": 155}, "debye_temperature_of_the_mean_frequency_K": 199, "widest_gap_cm-1": 26, "branch_groups": [{"branches": 12, "range_cm-1": [0, 123], "kinetic_energy_percent": {"Au": 87, "Se": 13}}, {"branches": 6, "range_cm-1": [149, 234], "kinetic_energy_percent": {"Se": 73, "Au": 27}}], "zero_point_energy_meV_per_atom": 19.3, "vibrational_free_energy_meV_per_atom": {"50 K": 17, "100 K": 8, "200 K": -25, "298 K": -70, "600 K": -251, "1000 K": -551}, "vibrational_entropy_J_per_K_mol_atoms": {"50 K": 11.6, "100 K": 23.5, "200 K": 38.7, "298 K": 48.3, "600 K": 65.5, "1000 K": 78.1}, "isochoric_heat_capacity_J_per_K_mol_atoms": {"50 K": 13.8, "100 K": 20.1, "200 K": 23.4, "298 K": 24.2, "600 K": 24.8, "1000 K": 24.9}, "isochoric_specific_heat_at_298_K_J_per_g_K": 0.154, "mean_on_site_force_constant_N_per_m": {"Au": 104, "Se": 127}, "rms_displacement_along_one_axis_at_298_K_Å": {"Au": 0.14, "Se": 0.129}, "rms_displacement_along_one_axis_at_0_K_Å": {"Au": 0.04, "Se": 0.044}, "rms_displacement_by_axis_at_298_K_Å": {"Au": {"c": 0.171, "perpendicular to c": 0.122}, "Se": {"c": 0.132, "perpendicular to c": 0.128}}}, "structure": {"origin_choice": 2, "cell": {"a": 5.706, "c": 4.421}, "sites": [["Au", "4d", 0, 0, 0], ["Se", "2c", 0.25, 0.25, 0.343]], "relaxed_in": "r²SCAN+rVV10", "starting_structure": "a calculated one from the Open Quantum Materials Database"}, "ground_state": {"method": "r²SCAN+rVV10", "program": "dft", "energy_above_hull_meV_per_atom": 106, "magnetic_order": "none"}, "notes_on_the_results": {"notes": ["The zone's boundary is listed only where a wave doubles the cell. The softest mode there has 83% of its kinetic energy on Au and 17% on Se, and moves the atoms mostly perpendicular to c.", "The displacements are rough, since they rest on long waves that slide layers, chains or molecules past one another.", "It's calculated as a metal, without LO–TO splitting, so if the real crystal has a gap, the top of each band of modes may be too low.", "The remaining notes are on the crystal's structure and ground state.", "The crystal's relaxation began in space group P2_1/m with 6 atoms in the primitive cell, and ended within 0.03 Å of the higher symmetry of space group P4/nmm.", "The ground state's bands, in r²SCAN+rVV10, touch or overlap only slightly, and that functional can close a real gap."]}, "run_times": {"this_property": ["r²SCAN+rVV10 single point, 2 runs (6 atoms): 11 s (576 k-points) and 35 s (1,280 k-points) on 4 vCPUs.", "r²SCAN+rVV10 single point, 22 runs: from 14 s (6 atoms, 576 k-points) to 2.1 min (12 atoms, 640 k-points) on 16 vCPUs, summing to 14 min.", "phonopy, phonon spectrum and thermal properties from given force constants (6 atoms): 1 s on 4 vCPUs (AMD EPYC).", "phonopy, phonon density of states from given force constants (6 atoms): 2 s on 4 vCPUs (AMD EPYC).", "phonopy, phonon dispersion from given force constants (6 atoms): 2 s on 4 vCPUs (AMD EPYC).", "Together these used 3.8 vCPU-hours."]}}